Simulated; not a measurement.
{"formula": "Cs2NaScF6", "space_group": "Fm-3m", "property": "large polarons", "method": {"name": "r²SCAN, by Fröhlich's model and Feynman's solution of it, from the band masses, the Born charges and the vibrations at Γ", "program": "dft", "known_error": "In our tests on six simple semiconductors and halides, the electrons' coupling lay within 20% of the value that follows from measurements in five (listed by Devreese, arXiv:cond-mat/0004497) and was half of it in CuCl (whose measured phonon we took from memory), and holes, edges of d or f bands and compounds of Pb, Bi or Po weren't tested."}, "notes": ["Masses are in electron masses, at the polar phonons' energy from each band edge, and α is the Fröhlich coupling. The model leaves out short-range forces, which can trap a carrier whatever its α.", "Here k is in the reciprocal vectors of the cell that is given.", "The remaining notes are on the crystal's structure and ground state.", "The gap of a halide in r²SCAN is typically 25 to 35% too narrow, by our tests."], "values": {"electron_frohlich_coupling": 17.5, "electron_polaron_binding_meV": null, "electron_polaron_mass_m_e": null, "hole_frohlich_coupling": null, "hole_polaron_binding_meV": null, "hole_polaron_mass_m_e": null, "mean_longitudinal_polar_phonon_meV": 41}, "structure": {"cell": {"a": 8.823}, "sites": [["Cs", "8c", 0.25, 0.25, 0.25], ["Na", "4a", 0, 0, 0], ["Sc", "4b", 0.5, 0.5, 0.5], ["F", "24e", 0.2697, 0, 0]], "relaxed_in": "r²SCAN", "starting_structure": "a calculated one from the Materials Project"}, "ground_state": {"method": "r²SCAN", "program": "dft", "energy_above_hull_meV_per_atom": 0, "magnetic_order": "none"}, "notes_on_the_results": {"notes": ["ε∞ is 2.29 and ε₀ is 6.96, and 1/ε∞ − 1/ε₀, as a mean over directions, is 0.294. The longitudinal polar modes that screen most lie between 26 and 64 meV.", "Electrons, at Γ: the conductivity mass is 13, and α uses ⟨√m⟩² = 10, over 3 bands. Summed over the polar modes, α is 17.53, and with a mean phonon of 41 meV the length √(ħ/2mω) is 3.1 Å. The polaron is bound by 1440 meV, and its mass is 21000. The bands' mixing, which is left out, would make the polaron heavier. By direction and band, the masses run from about 6.6 to 21 or more, so one mass stands for them only roughly. The polaron's binding and mass count as no value, since so strongly coupled a carrier may well trap itself and hop, which a large polaron's model doesn't describe. Many carriers would lie further from the edge than the band was followed, so the conductivity mass and the polaron's mass are rough.", "Holes, at a point near k = (0.24, 0.24, 0.05): the conductivity mass is 9.9, and α uses ⟨√m⟩² = 15, over 3 bands. Summed over the polar modes, α is 21.45, and with a mean phonon of 41 meV the length √(ħ/2mω) is 2.5 Å. The polaron is bound by 2100 meV, and its mass is 39000. The bands' mixing, which is left out, would make the polaron heavier. By direction and band, the masses run from about 5.1 to 40 or more, so one mass stands for them only roughly. The polaron's binding and mass are unsure, since so strongly coupled a carrier may well trap itself and hop, which a large polaron's model doesn't describe. The conductivity mass and the polaron's mass are unsure, since they depend on how the band is interpolated and averaged between the calculated directions. None of these numbers for the holes counts as a value, since in some directions their band turns back short of the energy at which its mass is fitted, so that the fitted masses jump from one direction to the next.", "Each band within 0.12 eV of an edge is calculated out to 0.4 Å⁻¹ from it, and interpolated smoothly between the calculated directions. The conductivity mass is from the carriers' mean squared speed in those bands, by Boltzmann's weights. Their kT is set to two fifths of the phonons' energy, so that a parabolic band's current would be carried at that energy.", "For the coupling and the range of masses, a band is taken as a parabola in each direction, which understates α and the polaron's mass where it flattens further out. Where it doesn't reach the phonons' energy, the parabola is fitted where it comes nearest to that, and is rough. In the coupling, a split-off band counts by its Boltzmann factor at 300 K, or is left out if it's over 0.04 eV away and flat in some direction. A polaron's mass is the conductivity mass times the factor that Feynman's whole solution gives for the ellipsoid that best fits its band."]}, "run_times": {"this_property": ["r²SCAN DFPT Γ-point phonons, permittivity and Born charges with their ground state (10 atoms, 4×4×4 k-mesh, further k-points of its own for the field's response): 33 s on 4 vCPUs (AMD EPYC).", "r²SCAN single point with band energies, 2 runs (10 atoms, 4×4×4 k-mesh): 5 s (bands at 1 k-point) and 11 s (bands at 49 k-points) on 4 vCPUs (AMD EPYC).", "r²SCAN single point with band energies (10 atoms, 4×4×4 k-mesh, bands at 204 k-points): 7 s on 16 vCPUs (AMD EPYC).", "Together these used 5.1 vCPU-minutes."]}}